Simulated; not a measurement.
{"formula": "K2C3O3N3H", "space_group": "Cmcm", "property": "lattice thermal conductivity", "of": {"temperature_K": 600}, "method": {"name": "the phonons' Boltzmann equation with three-phonon, four-phonon and isotope scattering, and wave-like tunnelling between branches, on forces from r²SCAN", "program": "The DFT code, phono3py 4.13 and FourPhonon 1.3, with our own scripts for the force constants", "known_error": "In our tests near 300 K, some in PBEsol, crystals that were too anharmonic for this method or had imaginary modes came out at 0.3 to 4 times the measured value."}, "notes": ["An element's sites are numbered in the order in which the structure lists them.", "Wavevectors q are in the reciprocal axes of the conventional cell.", "The remaining notes are on the crystal's structure and ground state.", "The gap in r²SCAN is typically 20 to 30% too narrow, by our tests."], "caution": "Some of these results are doubtful; see the notes after them.", "structure": {"cell": {"a": 13.087, "b": 6.631, "c": 6.84}, "sites": [["K", "8e", 0.177, 0, 0], ["C", "4c", 0, 0.2455, 0.25], ["C", "8g", 0.0926, 0.5415, 0.25], ["O", "4c", 0, 0.0535, 0.25], ["O", "8g", 0.1726, 0.6467, 0.25], ["N", "4c", 0, 0.6402, 0.25], ["N", "8g", 0.0926, 0.3396, 0.25], ["H", "4c", 0, 0.794, 0.25]], "relaxed_in": "r²SCAN", "starting_structure": "a measured one from the Crystallography Open Database"}, "values": {"conductivity_W_per_m_K": null}, "ground_state": {"method": "r²SCAN", "program": "dft", "energy_above_hull_meV_per_atom": 0, "magnetic_order": "none"}, "notes_on_the_results": {"notes": ["The conductivity isn't settled, since the calculation gives its phonons a mean width of 21.5% of their frequencies, counting none as over 100%, which is too wide for the method, whose limit is 8%. That width may be the method's error, since the crystal has stiff bonds, with phonons up to 3378 cm⁻¹, and where such bonds swing, as in a molecular ion, this method can overstate four-phonon scattering. Without four-phonon scattering, whose calculated rates are unsure once they are so high, the mean width would be 7.0%. The fitted force constants give no imaginary phonon.", "The solution itself came to 0.80 W/(m K), as a mean over directions. That and the figures below may be far off, and count as no values. In our tests, crystals that were too anharmonic mostly came out at 0.4 to 0.9 times their measured conductivities, but CuI at 4 times. The force constants were fitted to the forces in 58 randomly displaced supercells, with Born charges found by perturbation theory with r²SCAN.", "By direction, the solution came to 0.81 W/(m K) along a, 1.18 along b and 0.42 along c.", "The heat capacity is 2.55 MJ/(m³ K). In displacements as large as classical thermal motion's, the cubic forces are 18% of the harmonic ones. The strongest bonds set that figure, which says little of a loosely held atom. Over all the modes, most of which carry little heat, the phonons' widths are on average 21.5% of their frequencies, and would be 7.0% without four-phonon scattering. Four-phonon collisions make 43% of the scattering of those that carry the heat.", "Half of the heat is carried by phonons below 64 cm⁻¹, and nine tenths below 713, in a spectrum that reaches 3378 and whose widest gap runs from 1675 to 3346. Half is carried by free paths of over 1.4 nm, in modes that hold 1.7% of the heat capacity. Half is carried by phonons that are faster than 2.5 km/s, and half by those that live longer than 0.63 ps. These medians follow whichever modes still carry the heat, so more scattering can raise them. Those figures are of the mean over directions. In the worst one, half of the heat is carried by modes that hold 0.49% of the heat capacity, and the carriers' velocities have a median component that way of 2.1 km/s, and their lifetimes a median of 0.54 ps. In the best, those are 1.1%, 2.0 km/s and 0.59 ps.", "By frequency, in steps of 200 cm⁻¹ from zero, the shares of the heat are 80, 1, 9, 4, 1, 1 and 2%, with 4% above 1400. By branch, counted from the lowest at each wavevector, the first 6 carry 14, 23, 19, 3, 2 and 1%, and the other 66 together 38%.", "These are the 8 modes with the largest shares of the heat on this mesh of 294 wavevectors, each with its number of equivalent wavevectors, its frequency, speed and lifetime, and their joint share: branch 3 at q = (0, 0, 1/7), ×2, 28 cm⁻¹, 3.9 km/s, 4.5 ps, 3.7%; branch 2 at q = (1/3, 0, 0), ×2, 25 cm⁻¹, 2.9 km/s, 4.8 ps, 2.9%; branch 2 at q = (0, 1/7, 0), ×2, 21 cm⁻¹, 2.8 km/s, 5.9 ps, 2.6%; branch 3 at q = (0, 1/7, 1/7), ×4, 53 cm⁻¹, 6.5 km/s, 0.59 ps, 2.4%; branch 2 at q = (0, 1/7, 1/7), ×4, 28 cm⁻¹, 3.8 km/s, 1.7 ps, 2.3%; branch 3 at q = (1/3, 1/7, 0), ×4, 64 cm⁻¹, 5.4 km/s, 0.72 ps, 2.3%; branch 3 at q = (1/3, 0, 0), ×2, 49 cm⁻¹, 4.8 km/s, 1.3 ps, 2.1%; branch 1 at q = (1/3, 0, 1/7), ×4, 26 cm⁻¹, 2.8 km/s, 2.4 ps, 2.0%. The modes nearest Γ also stand for the longer waves that the mesh misses, so their shares, and those of the lowest frequencies, depend on the mesh. The four-phonon rates are sampled at random, so the lifetime and share of a mode that is scattered mostly that way can be far off.", "It would be 47% higher without four-phonon scattering, the same with one isotope of each element, and the same by relaxation times. Tunnelling between modes gives 64% of it, or 0.51 W/(m K), which is left out of the shares of the heat above. Our own correction for the longest sound waves, which phono3py's mesh samples poorly, gives 4% of the conductivity. In grains of 100 nm, whose walls scatter every phonon, it is 0.79 W/(m K), or 99% as much. That includes 0.51 W/(m K) of tunnelling, which was calculated again with the walls' scattering added to the modes' widths. Of the heat in those grains, tunnelling aside, half is carried below 64 cm⁻¹ and nine tenths below 714, and the lowest three branches carry 54%. With tunnelling, the conductivity within such a grain is 0.80 W/(m K) along a, 1.17 along b and 0.41 along c. Tunnelling isn't calculated again for the mean values without four-phonon scattering and with one isotope of each element, but is held at 0.51 W/(m K).", "By the fitted force constants, the lowest optical mode at Γ is 68 cm⁻¹, moving the atoms mostly along b, with 37% of its kinetic energy on O (24% on O2 and 12% on O1), 33% on N (22% on N2 and 11% on N1) and 28% on C (18% on C2); and the lowest mode of the waves that double the cell, at q = (1/2, 1/2, 0), is 23 cm⁻¹, moving the atoms mostly along c, with 40% of its kinetic energy on O (31% on O1), 40% on K and 11% on N. Under 40 cm⁻¹ the fit can be off by tens of cm⁻¹, and can hide a weak instability. A mode can be low because its atoms are heavy, so these shares needn't show which atom is held most loosely.", "At 600 K its phonons are strongly damped. Heat then also shifts their frequencies, which is left out, and can change the value by a third or more. The widths and the four-phonon share may be too high, and the conductivity too low, since the crystal has stiff bonds, with phonons up to 3378 cm⁻¹, and where such bonds swing, as in a molecular ion, this method can overstate four-phonon scattering. Hydrogen's zero-point motion is large, and its effect on the force constants is left out. In our test, r²SCAN gave LiH 1.5 times its measured conductivity, and NaH 3 times a pressed pellet's.", "In its harmonic spectrum, by frozen waves, a mode at Γ or on the zone's boundary is too soft, beside the calculation's noise, to be sure of its frequency or that it's real."]}, "run_times": {"this_property": ["Drawing of randomly displaced supercells: 3 s on 4 vCPUs (AMD EPYC).", "r²SCAN single point, 62 runs: from 6 s (72 atoms, 4 k-points) to 20 s (120 atoms, 2×2×2 k-mesh) on 16 vCPUs, summing to 11 min.", "r²SCAN DFPT permittivity and Born charges with their ground state (24 atoms, 36 k-points, further k-points of its own for the field's response): 11 s on 16 vCPUs (AMD EPYC).", "phono3py and FourPhonon, phonon Boltzmann transport with three-phonon scattering and randomly sampled four-phonon processes, after a fit of force constants to given forces (24 atoms, 294 three-phonon q-points): 4.3 min on 16 vCPUs (Intel Xeon).", "Together these used 4.0 vCPU-hours."]}}